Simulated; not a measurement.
{"material": "I-4 Ti₃Ge(100) on Cmcm ZrSi₂(010)", "family": "joints between two conductors", "design": {"substrate": "ZrSi2", "film": "Ti3Ge", "fit": 1}, "method": "One abrupt interface between two stoichiometric slabs in vacuum, at 0 K, with the film strained to the substrate. Indices are on the axes of each space group's standard setting. Each crystal was relaxed beforehand in r²SCAN+rVV10 in VASP. The learned potential PET-MAD ranked its faces and endings, and with D3 chose the arrangement, and but for magnetic metals and some other magnets set the film's thinning and inner displacements and each slab's far face, which DFT holds as they are. r²SCAN+rVV10 in our DFT code (PAW, 480 eV, dipole correction) relaxed up to 6 Å on each side of the interface, and the same atoms of each slab alone, for up to three pairs of endings. The values are those of the pair with the highest work of separation less the cost of its two cuts, which is the potential's less what the bare slabs gain in DFT.", "check_against_measurements": {"summary": "The works were compared with published values for 30 pairs. The 6 pairs of solid elements, whose values rest on estimated surface energies, were 0.27 J/m² off (root mean square), but the 24 of a metal on a carbide, nitride or boride, mostly measured as liquid drops and then raised by 28% (the median by which the solid metals' calculated surface energies exceed their liquids' measured surface tensions), were 1.3 J/m² too high on average, and their differences hardly beat predicting none (1.15 against 1.26 J/m²). The work functions of 41 faces, nearly all of elements, were 0.31 eV off, and 0.11 eV too low on average. Works between other compounds, and the distance, are unchecked. About a fifth of the library was added after this comparison: most of its magnets, ordered alloys and semimetals, every crystal of over 24 atoms, and those with Pr, Nd or a noble gas.", "properties": {"work of separation": {"bar": "missed, with an error in a change of 1.18 J/m², against a bar of 0.45 and 1.44 for predicting no change", "least_change_taken_as_resolved": "1.45 J/m²"}, "contact potential": {"bar": "missed, with an error in a change of 0.41 eV, against a bar of 0.30 and 0.82 for predicting no change", "least_change_taken_as_resolved": "0.45 eV"}}}, "warnings": ["Nothing tests how far the two crystals would react in time, or whether this interface could be grown. Other faces, endings or oxygen contents can give very different values."], "substrate": {"formula": "ZrSi2", "space_group": "Cmcm", "lattice_lengths_A": [3.682, 14.811, 3.664], "face": "(010)", "cells_in_the_ending": 1, "outer_planes_before_relaxing": "Si₂, Zr at 2.1 Å, Si at 2.9 Å", "on_the_relaxed_bare_face": "each element's outermost atom lies at a depth of 0.0 Å for Si and 2.2 Å for Zr", "bare_work_function_eV": 5.45}, "film": {"formula": "Ti3Ge", "space_group": "I-4", "lattice_lengths_A": [10.184, 10.184, 5.129], "face": "(100)", "cells_in_the_ending": 1, "outer_planes_before_relaxing": "TiGe, Ti₂ at 0.7 Å, Ti at 1.2 Å, TiGe at 1.7 Å", "on_the_relaxed_bare_face": "each element's outermost atom lies at a depth of 0.0 Å for Ge and 0.2 Å for Ti", "note": "The lattice lengths are the unstrained crystal's, and the bare levels the strained film's.", "bare_work_function_eV": 3.9}, "fit": "1 cell of Ti₃Ge(100) on 4 of ZrSi₂(010), with [001] along [101], in 54.0 Å² and 96 atoms; the film is strained by +2.1% and +1.2% in the plane and −1.4% along its normal", "values": {"work_of_separation_J_per_m2": 3.98, "shortest_distance_across_A": 2.49, "contact_potential_eV": -1.55}, "standard_errors": {"work_of_separation_J_per_m2": 0.24, "contact_potential_eV": 0.6, "shortest_distance_across_A": 0.02}, "definitions": {"work_of_separation_J_per_m2": "The energy to part the interface into two relaxed slabs, with the film still strained.", "shortest_distance_across_A": "The shortest distance between an atom of the substrate and one of the film.", "contact_potential_eV": "The film's work function less the substrate's, on the bare faces that join.", "standard_errors": "Rough allowances for tied endings, a field in a slab, charge in r²SCAN's bands or a semimetal's gap on the k-mesh. They aren't statistical, and leave out the method's own error."}, "search": ["the learned potential PET-MAD, with D3's dispersion, relaxed 72 placings of 9 pairs of endings, and has a work of separation of 4.00 J/m² for this one", "ZrSi₂ ends, before relaxing and in one cell of its face, in Si₂, Zr at 2.1 Å, Si at 2.9 Å", "Ti₃Ge ends, before relaxing and in one cell of its face, in TiGe, Ti₂ at 0.7 Å, Ti at 1.2 Å, TiGe at 1.7 Å"], "other_endings": ["in the same DFT with Ti₃Ge ending in Ti, TiGe at 0.5 Å, Ti at 0.7 Å, TiGe at 1.5 Å, which ranks 0.12 J/m² behind: contact potential −1.88 eV and work of separation 3.96 J/m², with a bare work function of 3.56 eV for Ti₃Ge and Ti–Si nearest across (its joined cell's furthest atom, of Ti, moved 1.22 Å; less sure, for a rearranged joined cell)", "in the same DFT with ZrSi₂ ending in Si, Zr at 0.8 Å, Si₂ at 2.9 Å, which ranks 0.37 J/m² behind: contact potential −0.36 eV and work of separation 3.49 J/m², with a bare work function of 4.25 eV for ZrSi₂ and Ti–Si nearest across (its joined cell's furthest atom, of Si, moved 1.59 Å; less sure, for a rearranged joined cell and the start of a reaction or of mixing)", "another pair of endings ties with the first, in this ranking or in the potential's alone, so its values could have come first"], "bonding": "shortest distance across 2.49 Å (Ti–Si, the film's atom first); contacts within 1.17 times their covalent radii and 0.7 Å of both atoms' shortest: Ti–Si 31.5 per nm² at 2.49–3.08 Å", "structure": {"cell_A": [[3.664, 3.682, 0.0], [-7.327, 7.364, 0.0], [0.0, 0.0, 43.2]], "symbols": "Zr Si Si Zr Si Si Zr Si Si Zr Si Si Zr Si Si Zr Si Si Zr Si Si Zr Si Si Zr Si Si Zr Si Si Zr Si Si Zr Si Si Zr Si Si Zr Si Si Zr Si Si Zr Si Si Ti Ge Ti Ti Ti Ti Ge Ti Ti Ge Ti Ti Ti Ti Ge Ti Ti Ge Ti Ti Ti Ti Ge Ti Ti Ge Ti Ti Ti Ti Ge Ti Ti Ge Ti Ti Ti Ti Ge Ti Ti Ge Ti Ti Ti Ti Ge Ti", "substrate_atoms": 48, "positions_from_the_learned_potential_A": [[-0.92, 3.68, 7.49], [-2.75, 5.52, 7.82], [-0.92, 5.52, 9.51], [-2.75, 3.68, 10.42], [-2.75, 5.52, 12.53], [-0.92, 3.68, 12.53], [-0.92, 5.52, 14.67], [-2.75, 3.68, 15.46], [-0.93, 7.35, 17.0], [-2.8, 5.52, 17.77], [-2.69, 7.44, 20.01], [-1.01, 5.44, 19.85], [-0.92, 7.36, 7.49], [-2.75, 9.2, 7.82], [-4.58, 5.52, 9.51], [-2.75, 7.36, 10.42], [-2.75, 9.21, 12.53], [-0.92, 7.36, 12.53], [-4.58, 5.52, 14.67], [-2.75, 7.36, 15.46], [-4.56, 7.4, 17.02], [-2.7, 9.24, 17.8], [-6.26, 7.46, 19.94], [-4.53, 5.56, 20.09], [-4.58, 7.36, 7.49], [0.91, 1.84, 7.82], [-4.58, 9.2, 9.51], [-6.41, 7.36, 10.42], [0.92, 1.84, 12.53], [-4.58, 7.36, 12.53], [-4.58, 9.21, 14.67], [-6.41, 7.36, 15.46], [2.77, 3.69, 17.01], [0.96, 1.86, 17.73], [0.93, 3.6, 19.94], [-4.47, 9.4, 19.96], [2.74, 3.68, 7.49], [0.91, 5.52, 7.82], [-0.92, 1.84, 9.51], [0.91, 3.68, 10.42], [0.92, 5.52, 12.53], [2.75, 3.68, 12.53], [-0.92, 1.84, 14.67], [0.92, 3.68, 15.46], [-0.94, 3.67, 17.01], [0.89, 5.49, 17.75], [-2.91, 3.62, 19.83], [-0.86, 1.75, 19.83], [2.02, 3.84, 35.57], [-0.11, 2.38, 35.71], [-0.45, 7.58, 34.94], [-0.69, 4.73, 34.66], [-5.85, 7.99, 34.52], [-3.02, 7.07, 34.01], [-3.83, 9.61, 34.2], [-1.95, 2.23, 33.82], [0.98, 3.03, 33.13], [-2.72, 4.68, 33.01], [-5.25, 5.71, 32.9], [-0.76, 6.43, 32.4], [-0.04, 0.63, 32.12], [-4.44, 8.2, 31.9], [1.16, 4.88, 31.32], [-1.16, 3.5, 31.27], [-3.32, 5.67, 30.67], [-1.95, 8.01, 30.65], [1.33, 2.38, 30.16], [-6.13, 6.8, 29.91], [-0.36, 6.13, 29.55], [-1.11, 1.54, 29.11], [-2.12, 4.15, 28.9], [-3.75, 7.77, 28.82], [-4.58, 4.92, 28.14], [2.82, 2.86, 28.06], [0.24, 3.87, 27.86], [-6.23, 8.3, 27.41], [-1.88, 6.2, 27.06], [-2.59, 2.64, 26.81], [-4.36, 6.76, 26.37], [-3.02, 9.06, 26.26], [2.23, 3.84, 25.65], [-0.04, 2.48, 25.69], [-4.13, 4.33, 25.15], [-0.64, 4.97, 24.71], [-5.99, 7.71, 24.5], [-2.91, 7.1, 24.22], [-4.12, 9.48, 23.88], [-1.97, 2.56, 24.08], [0.76, 2.72, 23.18], [-2.81, 5.01, 22.92], [-1.84, 9.21, 22.63], [-0.9, 6.91, 21.98], [3.16, 3.91, 21.96], [-4.5, 7.77, 21.91], [0.78, 5.04, 22.18], [-1.21, 3.51, 21.62]], "relaxed_positions_A": [[-0.92, 3.68, 7.49], [-2.75, 5.52, 7.82], [-0.92, 5.52, 9.51], [-2.75, 3.68, 10.42], [-2.75, 5.52, 12.53], [-0.92, 3.68, 12.53], [-0.92, 5.52, 14.67], [-2.75, 3.68, 15.46], [-0.93, 7.36, 17.02], [-2.79, 5.52, 17.79], [-2.7, 7.42, 20.05], [-0.99, 5.44, 19.89], [-0.92, 7.36, 7.49], [-2.75, 9.2, 7.82], [-4.58, 5.52, 9.51], [-2.75, 7.36, 10.42], [-2.75, 9.21, 12.53], [-0.92, 7.36, 12.53], [-4.58, 5.52, 14.67], [-2.75, 7.36, 15.46], [-4.57, 7.38, 17.03], [-2.72, 9.22, 17.84], [-6.29, 7.44, 19.99], [-4.55, 5.56, 20.14], [-4.58, 7.36, 7.49], [0.91, 1.84, 7.82], [-4.58, 9.2, 9.51], [-6.41, 7.36, 10.42], [0.92, 1.84, 12.53], [-4.58, 7.36, 12.53], [-4.58, 9.21, 14.67], [-6.41, 7.36, 15.46], [2.77, 3.69, 17.01], [0.95, 1.85, 17.76], [0.88, 3.63, 19.94], [-4.52, 9.38, 20.02], [2.74, 3.68, 7.49], [0.91, 5.52, 7.82], [-0.92, 1.84, 9.51], [0.91, 3.68, 10.42], [0.92, 5.52, 12.53], [2.75, 3.68, 12.53], [-0.92, 1.84, 14.67], [0.92, 3.68, 15.46], [-0.93, 3.67, 17.02], [0.9, 5.5, 17.75], [-2.9, 3.62, 19.86], [-0.88, 1.77, 19.87], [1.99, 3.84, 35.65], [-0.14, 2.38, 35.8], [-0.48, 7.59, 35.02], [-0.72, 4.73, 34.74], [-5.88, 7.99, 34.6], [-3.05, 7.07, 34.09], [-3.86, 9.62, 34.28], [-1.98, 2.23, 33.9], [0.95, 3.04, 33.21], [-2.75, 4.69, 33.09], [-5.28, 5.71, 32.98], [-0.79, 6.44, 32.49], [-0.07, 0.63, 32.21], [-4.47, 8.21, 31.98], [1.14, 4.88, 31.4], [-1.18, 3.51, 31.35], [-3.35, 5.68, 30.75], [-1.98, 8.01, 30.73], [1.3, 2.38, 30.24], [-6.16, 6.8, 29.99], [-0.39, 6.13, 29.63], [-1.14, 1.55, 29.19], [-2.14, 4.15, 28.98], [-3.78, 7.77, 28.9], [-4.61, 4.92, 28.22], [2.79, 2.87, 28.14], [0.21, 3.88, 27.94], [-6.25, 8.31, 27.49], [-1.91, 6.2, 27.15], [-2.62, 2.65, 26.89], [-4.39, 6.77, 26.45], [-3.04, 9.07, 26.35], [2.2, 3.86, 25.72], [-0.05, 2.47, 25.75], [-4.19, 4.34, 25.26], [-0.67, 4.98, 24.8], [-5.99, 7.72, 24.55], [-2.94, 7.12, 24.28], [-4.11, 9.5, 23.93], [-2.0, 2.62, 24.16], [0.75, 2.7, 23.24], [-2.82, 5.0, 23.01], [-1.77, 9.22, 22.75], [-0.93, 6.91, 22.04], [3.13, 3.94, 22.01], [-4.5, 7.75, 21.97], [0.76, 5.03, 22.31], [-1.21, 3.51, 21.69]], "largest_force_eV_per_A": 0.019}, "run_times": ["structure search with the learned potential PET-MAD and D3 (96 atoms): 252 s on 16 vCPUs (Intel Xeon).", "r²SCAN+rVV10 relaxation of a slab in our DFT code, 7 runs (48 to 96 atoms): 37 to 264 s each on 16 vCPUs (AMD EPYC).", "r²SCAN+rVV10 single point of a slab in our DFT code, 7 runs (48 to 96 atoms): 32 to 252 s each on 16 vCPUs (AMD EPYC)."]}